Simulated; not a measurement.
{"formula": "BiCuPtS3", "space_group": "P2_12_12_1", "property": "Bader charges", "method": {"name": "r²SCAN, with Bader's analysis of the density", "program": "our DFT code", "known_error": "In our tests on over 100 crystals, our DFT code's and VASP's mean charges of an element differed by 0.01 e in the median, and by about 0.3 e at most, in perchlorates, where our DFT code's match a calculation with all the electrons."}, "notes": ["Sites are numbered by element in the order of the structure's list, and are given only where an element's atoms differ by 0.05 e or more.", "A Bader charge is not an oxidation state: in a salt it's usually smaller, and in an alloy it also counts how the atoms share the space.", "Our own script averages the atoms' charges, and gives any maximum of the density on a bond between two like atoms of a non-metal or metalloid to those atoms.", "The values leave out spin–orbit coupling.", "The remaining notes are on the crystal's structure and ground state.", "The ground state's band edges weren't searched for again with spin–orbit coupling, so its gap with that may be too wide. The ground state's two gaps alone don't show whether spin–orbit coupling has inverted the bands.", "r²SCAN puts Cu's and Ag's filled d levels too high, so such a compound's gap is typically 0.6 to 1.1 eV too narrow, and can close.", "With spin–orbit coupling a gap in r²SCAN is usually too narrow, unless the bands are inverted, so it needn't be nearer the real one than the gap without."], "structure": {"cell": {"a": 4.951, "b": 7.755, "c": 12.642}, "sites": [["Bi", "4a", 0.0901, 0.1191, 0.1307], ["Cu", "4a", 0.0226, 0.119, 0.4389], ["Pt", "4a", 0.0049, 0.6324, 0.7496], ["S", "4a", 0.2342, 0.6357, 0.9127], ["S", "4a", 0.2392, 0.1266, 0.9109], ["S", "4a", 0.2379, 0.3809, 0.704]], "relaxed_in": "r²SCAN", "starting_structure": "a calculated one from the Materials Project"}, "values": {"mean_charges_e": {"Bi": 1.24, "Cu": 0.55, "Pt": 0.15, "S": -0.65}, "charges_of_unlike_sites_e": {"S1": -0.68, "S2": -0.72, "S3": -0.55}, "mean_basin_volumes_Å3": {"Bi": 23.1, "Cu": 13.3, "Pt": 20.1, "S": 21.6}}, "ground_state": {"method": "r²SCAN", "program": "our DFT code", "energy_above_hull_meV_per_atom": 0, "magnetic_order": "none"}, "run_times": {"this_property": ["Our DFT code, r²SCAN single point with Bader charges (24 atoms, 96 k-points): 27 s on 16 vCPUs (AMD EPYC)."]}}